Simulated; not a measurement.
{"formula": "Ba2Ca2P2S", "space_group": "I4/mmm", "property": "band gap under pressure", "method": {"name": "r²SCAN+rVV10, from cells of slightly less and more volume with the shape and atoms relaxed, at 0 K", "program": "dft", "known_error": "In our tests of r²SCAN on nine mostly stiff crystals without moments, the gap's dE/d ln V was on average 1.0 eV from the measured one and its dE/dP 7 meV per GPa, though a soft crystal's error per GPa can be many times that."}, "caution": "The crystal's structure or ground state is in some doubt; see the notes after the results.", "values": {"gap_slope_with_pressure_meV_per_GPa": -48.4, "gap_slope_with_log_volume_eV": 2.14, "least_direct_gap_slope_with_log_volume_eV": 1.83, "hydrostatic_bulk_modulus_GPa": 44.2}, "structure": {"cell": {"a": 5.068, "c": 16.823}, "sites": [["Ba", "4e", 0, 0, 0.1817], ["Ca", "4c", 0, 0.5, 0], ["P", "4e", 0, 0, 0.3751], ["S", "2a", 0, 0, 0]], "relaxed_in": "r²SCAN+rVV10", "starting_structure": "a guess, made by putting other elements into a structure that a learned potential had relaxed, and scaling its cell"}, "ground_state": {"method": "r²SCAN+rVV10", "program": "dft", "energy_above_hull_meV_per_atom": 208, "band_gap_eV": 0.75, "magnetic_order": "none"}, "notes_on_the_results": {"notes": ["With 2% less and more volume (steps of 0.02 in ln V), and the shape and atoms relaxed, the pressure changes by +0.92 and −0.85 GPa, which is a bulk modulus of 44.2 GPa. Each 1% of volume changes a by 0.33% and c by 0.34%.", "The r²SCAN+rVV10 gap changes by −45 meV when squeezed and by +41 meV when stretched, so dE/d ln V is 2.14 eV and dE/dP is −48.4 meV per GPa.", "The least direct gap changes by −38 meV when squeezed and by +35 meV when stretched, so its dE/d ln V is 1.83 eV and its dE/dP is −41.4 meV per GPa.", "The remaining notes are on the crystal's structure and ground state.", "At its size, the gap in r²SCAN+rVV10 is typically 20 to 40% too narrow, by our tests, and can be under half the real one."]}, "run_times": {"this_property": ["r²SCAN+rVV10 relaxation in a fixed cell, 5 runs (7 atoms, 243 k-points): from 4 s (1 step) to 7 s (4 steps) on 16 vCPUs, summing to 30 s.", "r²SCAN+rVV10 single point with band energies, 3 runs (7 atoms, 100 k-points, bands at 32 k-points): 11 s each on 4 vCPUs (AMD EPYC), summing to 33 s.", "Together these used 10 vCPU-minutes."]}}